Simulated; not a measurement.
{"formula": "YNiGa3", "space_group": "Pnma", "property": "electric field gradients and quadrupole couplings", "method": {"name": "r²SCAN", "program": "our DFT code", "known_error": "In our tests on 74 crystals, 83 quadrupole couplings of various elements lay typically 10% from the measured ones, and within 25% four times in five, though small ones can be far off."}, "notes": ["The gradients are for atoms at rest. Vzz is the tensor's principal value of largest size. A coupling is the size of eQVzz/h, for the isotope's tabulated quadrupole moment Q (Stone, IAEA, INDC(NDS)-0833, 2021). A site's number counts its element's sites in the structure's order.", "The gradient at Ni is less sure than the known error says. In our repeats of gradients over 0.3 × 10²¹ V/m² that passed our other checks, our DFT code's and VASP's sizes differed by over a quarter at 17 of 48 sites of Ni and 12 of 44 of Ir, against 4% of all others."], "caution": "Some of these results are doubtful; see the notes after them.", "values": {"sites": {"Y": {"Vzz_1e21_V_per_m2": 3.53, "asymmetry": 0.94}, "Ni": {"Vzz_1e21_V_per_m2": 1.13, "asymmetry": 1.0, "isotope": "61Ni", "quadrupole_coupling_size_MHz": 4.41, "highest_NQR_line_MHz": 2.55}, "Ga1": {"Vzz_1e21_V_per_m2": 6.18, "asymmetry": 0.52, "Vzz_axis": "at 49° to its shortest bond (to Ni)", "isotope": "69Ga", "quadrupole_coupling_size_MHz": 25.6, "highest_NQR_line_MHz": 13.3}, "Ga2": {"Vzz_1e21_V_per_m2": 8.15, "asymmetry": 0.27, "Vzz_axis": "at 88° to its shortest bond (to Ni)", "isotope": "69Ga", "quadrupole_coupling_size_MHz": 33.7, "highest_NQR_line_MHz": 17.0}, "Ga3": {"Vzz_1e21_V_per_m2": -10.3, "asymmetry": 0.9, "Vzz_axis": "towards a neighbouring Ni", "isotope": "69Ga", "quadrupole_coupling_size_MHz": 42.8, "highest_NQR_line_MHz": 24.1}}}, "structure": {"cell": {"a": 8.074, "b": 4.059, "c": 10.412}, "sites": [["Y", "4c", 0.1918, 0.25, 0.0153], ["Ni", "4c", 0.0977, 0.25, 0.3532], ["Ga", "4c", 0.0585, 0.25, 0.5853], ["Ga", "4c", 0.3606, 0.25, 0.7197], ["Ga", "4c", 0.3826, 0.25, 0.2987]], "relaxed_in": "r²SCAN", "starting_structure": "a calculated one from the Alexandria database"}, "ground_state": {"method": "r²SCAN", "program": "our DFT code", "energy_above_hull_meV_per_atom": 15, "magnetic_order": "none"}, "notes_on_the_results": {"notes": ["By Löwdin's projections, Ga1's p orbital along the axis of Vzz holds 0.68 electrons, and the two across it 0.81 each on average; Ga2's p orbital along the axis of Vzz holds 0.64 electrons, and the two across it 0.81 each on average; Ga3's p orbital along the axis of Vzz holds 0.87 electrons, and the two across it 0.69 each on average. These counts move charge from anions to cations, so they compare only between sites with like neighbours, and to about 0.03 electron. In our tests an imbalance of under 0.2 electron followed the gradient poorly.", "At Y and Ni, a coarser mesh of k-points may change the gradient by up to a quarter, or by 0.04 × 10²¹ V/m² where it is small.", "Where the asymmetry is near 1, Vzz's sign and axis say little."]}, "run_times": {"this_property": ["Our DFT code, r²SCAN single point with electric field gradients, 2 runs (20 atoms): 17 s (270 k-points) and 36 s (600 k-points) on 16 vCPUs (AMD EPYC).", "Our DFT code, r²SCAN single point (20 atoms, 270 k-points): 27 s on 16 vCPUs (AMD EPYC).", "Together these used 21 vCPU-minutes."]}}